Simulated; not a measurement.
{"material": "amorphous SiO₂/largely crystalline HfO₂ with an oxide layer of 75% Ti and 25% Pm", "family": "dipole layers between amorphous silica and largely crystalline hafnia", "design": {"dopant": "Ti", "codopant": "Pm", "share": 25}, "added_cations_1e14_per_cm2": {"Pm": 1.81, "Ti": 5.44}, "method": "Learned potentials made this structure. NEP89 quenched the two films, and PET-MAD relaxed them, and then, with every mass set to 25 u, melted the middle of the stack at 5000 K, held it at 3200 K for 4.5 ps, cooled it to 1400 K in 9 ps and then to 100 K, and relaxed it. r²SCAN in our DFT code at 500 eV (PAW, Γ point, dipole correction) then relaxed it for up to 12 steps, towards 0.12 eV/Å. Atoms tagged 0 stayed where the potentials put them, and those tagged 2 moved as one body. The undoped stacks' and crystalline oxides' values were calculated beforehand in our DFT code, with the same PAW files. A threshold shift is the vacuum step of a blank, which is the same stack with a layer of HfO₂, less this stack's. The learned potential is poor for open 4f shells, so it melted La in place of Pm, and only the DFT relaxation tells the two apart. There Pm is trivalent, with its 4f electrons held in the core, so their levels are left out of the gap.", "check_against_measurements": "This method missed its check: for six elements, differences between mean shifts were 0.32 V off, where 0.25 was allowed and predicting no change gives 0.44. That supports a large change's direction, and not its size. The other quantities are unchecked. No measured shift was compared for Pm. Measured with Ti alone, in other stacks: about +0.25 V for 1 nm of its oxide (Maeng et al., Applied Physics Letters 96, 082905, 2010).", "limits": "There is no silicon channel, gate metal or fixed charge, and the layer was put at the interface by hand. The potentials have no explicit long-range electrostatics. PET-MAD's energies favour large dipoles more than r²SCAN's do, so it probably exaggerates differences between layers. The slab's free faces can set its gap. The melt's height is fixed by an assumed volume for each oxide, which the added thickness mostly repeats.", "note": "This is one small glass. Its step scatters from glass to glass by 0.6 to 1.2 V, depending on the layer, so only the mean of many is a prediction. A state's shares are as our DFT code divides it among the atoms, and another division would give other shares.", "caution": "Some of these results are doubtful; see the notes after them.", "zero_of_the_shifts": "The blank only adds HfO₂ to HfO₂, which should shift nothing, yet its vacuum step lies 0.26 ± 0.05 V from that of the stack with no layer, for an unknown cause. So the zero of these shifts is unsure by about that much, and those from the blank were mostly more negative than the measured ones. This layer's mean shift is negative from the blank and positive from the stack with no layer, so the calculation doesn't show which way it moves a threshold.", "threshold_shift_of_all_cells_V": {"mean": -0.133, "standard_error": 0.073, "cells": 127, "mean_from_the_stack_with_no_layer": 0.135}, "r2SCAN": {"vacuum_step_hafnia_less_silica_eV": -1.101, "slab_gap_eV": 3.184, "highest_filled_state_shares": {"Si": 0.0, "O": 0.94, "Hf": 0.03, "Pm": 0.0, "Ti": 0.03}, "lowest_empty_state_shares": {"Si": 0.01, "O": 0.19, "Hf": 0.01, "Pm": 0.01, "Ti": 0.77}, "threshold_shift_V": -0.991, "largest_force_left_eV_per_angstrom": 0.075, "dopants": {"Pm": {"effective_coordination_number": 6.97, "oxygen_bond_angstrom": 2.434, "share_of_its_oxygens_on_Si": 0.29, "share_of_its_oxygens_on_Hf": 0.57}, "Ti": {"effective_coordination_number": 4.81, "oxygen_bond_angstrom": 1.894, "share_of_its_oxygens_on_Si": 0.29, "share_of_its_oxygens_on_Hf": 0.5}}, "Si_O_Si_bridges": 43, "oxygens_on_one_Si": 10, "O_O_bonds": 0}, "structure_from_the_learned_potentials": {"cell_angstrom": [10.5, 10.5, 29.0], "elements": "Si O Si Si Si O O O O Si O O Si O O O O O Si O O Si O O Si Si O Si O Si O O O O Si O O Si O Si O O O Si Si O Si Si Si O Si O O O Si O O O O O O O O Si O O O O O Si O O O Hf Hf Hf Hf Hf Hf O Hf O Hf O O O O O Hf Hf O O O O Hf O O O Hf O O O O O Hf O O O O Hf Hf Hf Hf O O O O O O O O Hf O Hf O O O Hf O O O O Hf O O O O Hf O Hf O O Hf O O O Pm O O O O O O O O O Ti O Ti Pm O Ti O O Ti Ti Ti", "tags": "11110110001110111110001100100110001001000111100100111100011001000011011112122121111121212221122221111212121121221211221111211221112211222222122211111111111111111111111", "positions_angstrom": [[8.368, 10.235, 14.123], [1.352, 9.428, 14.846], [8.668, 8.039, 12.222], [2.458, 7.568, 9.529], [8.864, 7.868, 6.393], [2.002, 2.717, 12.495], [1.789, 6.691, 10.701], [5.533, 2.681, 6.731], [7.373, 4.471, 6.091], [2.384, 2.802, 8.946], [6.034, 7.129, 15.161], [9.204, 3.924, 10.183], [5.663, 3.362, 10.958], [10.433, 10.126, 8.621], [2.956, 10.017, 12.706], [8.746, 1.324, 9.84], [9.939, 6.594, 9.761], [3.135, 1.573, 9.693], [8.467, 7.25, 9.411], [9.747, 3.645, 5.442], [7.304, 3.575, 8.535], [9.928, 2.061, 5.822], [4.639, 3.061, 12.174], [3.4, 4.102, 14.23], [4.35, 5.27, 8.85], [6.373, 3.944, 7.241], [2.964, 8.896, 10.271], [0.784, 9.171, 7.609], [3.167, 4.187, 8.731], [0.3, 6.279, 11.132], [10.046, 7.181, 12.247], [6.188, 0.344, 5.712], [8.029, 0.079, 7.557], [1.421, 7.861, 8.295], [3.452, 2.806, 13.253], [2.064, 2.247, 7.483], [4.922, 0.519, 8.064], [8.661, 2.573, 10.897], [10.311, 8.581, 6.472], [8.949, 4.845, 6.223], [3.718, 6.763, 8.93], [4.781, 8.252, 12.3], [8.03, 2.152, 16.334], [8.426, 4.621, 9.004], [4.629, 0.978, 9.584], [1.906, 10.106, 6.926], [2.13, 1.106, 6.35], [0.803, 3.258, 11.55], [5.07, 1.144, 6.564], [5.334, 5.141, 7.582], [3.87, 9.382, 11.537], [4.878, 10.417, 10.773], [5.587, 2.225, 9.825], [7.561, 5.914, 9.462], [7.746, 10.481, 5.951], [3.649, 1.097, 5.766], [9.071, 6.394, 5.718], [5.183, 4.763, 10.225], [7.215, 3.068, 11.491], [9.815, 1.931, 7.451], [0.899, 1.515, 5.351], [6.803, 9.724, 14.202], [9.45, 4.824, 7.78], [9.256, 0.728, 8.39], [8.181, 7.773, 7.878], [7.981, 8.925, 5.512], [0.521, 4.833, 11.811], [9.896, 2.46, 12.007], [8.751, 1.072, 5.234], [2.801, 4.762, 15.602], [8.161, 8.24, 10.659], [1.147, 3.04, 9.973], [2.238, 3.639, 16.599], [7.032, 9.239, 23.336], [10.299, 5.551, 16.059], [8.782, 6.655, 22.238], [5.28, 1.403, 22.235], [3.711, 5.227, 19.658], [5.28, 6.652, 22.239], [1.607, 5.823, 15.336], [7.108, 5.687, 19.533], [3.105, 9.006, 17.952], [10.498, 10.341, 19.552], [8.485, 4.203, 19.11], [1.779, 0.034, 23.706], [0.161, 8.994, 17.637], [0.035, 5.246, 21.758], [3.294, 3.358, 19.092], [0.031, 9.241, 23.337], [1.78, 6.653, 22.242], [0.028, 10.495, 21.753], [0.16, 6.233, 17.966], [5.61, 4.237, 19.163], [3.529, 10.49, 21.751], [0.031, 3.989, 23.339], [7.032, 2.516, 21.947], [1.778, 2.84, 23.763], [5.191, 1.276, 20.181], [9.148, 2.752, 14.815], [3.848, 1.126, 18.094], [3.258, 6.459, 18.199], [8.782, 8.09, 23.764], [1.584, 9.008, 19.982], [5.28, 0.031, 23.708], [6.946, 10.427, 19.526], [0.032, 7.772, 21.947], [9.162, 4.838, 14.401], [5.249, 2.9, 16.722], [8.779, 0.032, 23.712], [1.658, 7.691, 18.503], [8.782, 1.404, 22.237], [3.531, 9.239, 23.336], [8.561, 8.487, 17.32], [1.781, 8.093, 23.766], [4.394, 9.287, 15.067], [10.499, 1.068, 17.827], [7.033, 10.489, 21.752], [3.53, 7.765, 21.95], [5.303, 9.288, 19.493], [8.876, 6.448, 20.201], [8.922, 1.263, 20.01], [8.954, 2.502, 18.165], [0.03, 2.523, 21.944], [3.492, 10.226, 19.573], [6.469, 4.57, 14.16], [7.032, 7.766, 21.948], [8.778, 5.281, 23.709], [1.951, 2.208, 17.947], [6.886, 9.652, 17.347], [1.703, 6.169, 20.104], [5.281, 2.839, 23.761], [3.527, 5.238, 21.756], [10.374, 5.1, 19.66], [1.782, 1.062, 19.886], [7.028, 5.24, 21.753], [3.53, 2.516, 21.948], [5.279, 5.281, 23.711], [3.529, 3.988, 23.339], [8.782, 2.84, 23.765], [1.778, 1.405, 22.234], [7.086, 5.168, 16.474], [5.281, 8.091, 23.762], [7.031, 3.987, 23.337], [1.781, 5.282, 23.718], [8.906, 7.018, 15.854], [9.902, 3.688, 16.592], [6.083, 0.892, 15.936], [6.868, 1.64, 18.418], [8.027, 1.299, 13.915], [0.06, 1.45, 14.919], [5.272, 6.5, 20.135], [7.251, 7.142, 18.17], [2.136, 0.768, 16.304], [0.443, 3.342, 18.973], [8.684, 9.313, 19.266], [4.167, 5.505, 16.125], [7.611, 5.938, 14.667], [9.013, 9.496, 12.844], [5.687, 8.335, 13.905], [5.031, 7.809, 17.38], [3.804, 1.525, 14.194], [2.926, 10.32, 14.54], [7.535, 7.29, 13.141], [9.013, 9.825, 15.583], [5.086, 2.497, 18.701], [5.645, 4.44, 15.809], [0.488, 0.017, 16.014]]}, "structure_after_r2SCAN": {"cell_angstrom": [10.5, 10.5, 29.0], "elements": "Si O Si Si Si O O O O Si O O Si O O O O O Si O O Si O O Si Si O Si O Si O O O O Si O O Si O Si O O O Si Si O Si Si Si O Si O O O Si O O O O O O O O Si O O O O O Si O O O Hf Hf Hf Hf Hf Hf O Hf O Hf O O O O O Hf Hf O O O O Hf O O O Hf O O O O O Hf O O O O Hf Hf Hf Hf O O O O O O O O Hf O Hf O O O Hf O O O O Hf O O O O Hf O Hf O O Hf O O O Pm O O O O O O O O O Ti O Ti Pm O Ti O O Ti Ti Ti", "tags": "11110110001110111110001100100110001001000111100100111100011001000011011112122121111121212221122221111212121121221211221111211221112211222222122211111111111111111111111", "positions_angstrom": [[8.207, 10.514, 13.781], [1.266, 9.591, 14.677], [8.65, 8.245, 12.075], [2.475, 7.608, 9.511], [8.864, 7.868, 6.393], [1.989, 2.808, 12.439], [1.797, 6.819, 10.739], [5.533, 2.681, 6.731], [7.373, 4.471, 6.091], [2.384, 2.802, 8.946], [6.076, 7.489, 15.057], [9.24, 3.926, 10.138], [5.682, 3.412, 10.898], [10.433, 10.126, 8.621], [2.892, 10.212, 12.561], [8.76, 1.328, 9.845], [9.95, 6.626, 9.745], [3.144, 1.593, 9.706], [8.477, 7.259, 9.385], [9.747, 3.645, 5.442], [7.304, 3.575, 8.535], [9.928, 2.061, 5.822], [4.657, 3.066, 12.082], [3.437, 4.313, 13.977], [4.35, 5.27, 8.85], [6.373, 3.944, 7.241], [2.952, 9.002, 10.146], [0.784, 9.171, 7.609], [3.167, 4.187, 8.731], [0.3, 6.399, 11.132], [10.005, 7.347, 12.189], [6.188, 0.344, 5.712], [8.029, 0.079, 7.557], [1.421, 7.861, 8.295], [3.456, 2.924, 13.144], [2.064, 2.247, 7.483], [4.922, 0.519, 8.064], [8.663, 2.604, 10.861], [10.311, 8.581, 6.472], [8.949, 4.845, 6.223], [3.718, 6.763, 8.93], [4.598, 8.278, 12.22], [7.866, 2.492, 15.879], [8.424, 4.631, 8.995], [4.644, 1.014, 9.571], [1.906, 10.106, 6.926], [2.13, 1.106, 6.35], [0.792, 3.357, 11.502], [5.07, 1.144, 6.564], [5.334, 5.141, 7.582], [3.801, 9.475, 11.452], [4.908, 10.453, 10.751], [5.592, 2.274, 9.767], [7.58, 5.921, 9.486], [7.746, 10.481, 5.951], [3.649, 1.097, 5.766], [9.071, 6.394, 5.718], [5.195, 4.815, 10.209], [7.229, 3.155, 11.416], [9.815, 1.931, 7.451], [0.899, 1.515, 5.351], [6.626, 10.05, 13.822], [9.45, 4.824, 7.78], [9.256, 0.728, 8.39], [8.181, 7.773, 7.878], [7.981, 8.925, 5.512], [0.513, 4.931, 11.776], [9.883, 2.573, 11.997], [8.751, 1.072, 5.234], [2.73, 5.142, 15.2], [8.164, 8.356, 10.515], [1.135, 3.072, 9.944], [2.042, 4.105, 16.217], [6.842, 9.622, 22.862], [10.298, 5.796, 15.625], [8.592, 7.038, 21.763], [5.089, 1.786, 21.761], [3.528, 5.605, 19.188], [5.09, 7.035, 21.764], [1.546, 6.156, 14.766], [6.921, 6.019, 19.066], [2.912, 9.402, 17.515], [10.299, 10.685, 19.123], [8.316, 4.56, 18.648], [1.588, 0.417, 23.232], [-0.04, 9.314, 17.262], [-0.155, 5.629, 21.284], [3.108, 3.728, 18.647], [-0.159, 9.625, 22.863], [1.59, 7.036, 21.768], [-0.163, 10.878, 21.279], [0.102, 6.521, 17.503], [5.401, 4.621, 18.642], [3.338, 10.874, 21.277], [-0.159, 4.372, 22.865], [6.842, 2.899, 21.473], [1.588, 3.223, 23.288], [5.014, 1.653, 19.707], [9.052, 3.014, 14.388], [3.643, 1.515, 17.641], [3.094, 6.849, 17.744], [8.592, 8.474, 23.29], [1.413, 9.388, 19.56], [5.09, 0.415, 23.233], [6.753, 10.799, 19.062], [-0.158, 8.155, 21.473], [9.063, 5.118, 14.029], [5.084, 3.204, 16.262], [8.588, 0.415, 23.237], [1.497, 8.066, 18.077], [8.592, 1.787, 21.762], [3.341, 9.622, 22.861], [8.354, 8.79, 16.924], [1.59, 8.476, 23.291], [4.313, 9.493, 14.921], [10.304, 1.392, 17.407], [6.842, 10.872, 21.277], [3.34, 8.148, 21.475], [5.1, 9.658, 19.051], [8.694, 6.816, 19.713], [8.718, 1.621, 19.551], [8.765, 2.851, 17.714], [-0.16, 2.906, 21.47], [3.298, 10.616, 19.12], [6.328, 4.96, 13.801], [6.841, 8.149, 21.474], [8.587, 5.664, 23.234], [1.737, 2.604, 17.531], [6.68, 10.0, 16.939], [1.53, 6.558, 19.654], [5.09, 3.223, 23.287], [3.337, 5.622, 21.281], [10.193, 5.468, 19.203], [1.589, 1.447, 19.426], [6.838, 5.623, 21.279], [3.34, 2.9, 21.474], [5.088, 5.664, 23.237], [3.339, 4.371, 22.864], [8.592, 3.223, 23.29], [1.588, 1.788, 21.759], [7.033, 5.373, 16.137], [5.091, 8.474, 23.288], [6.841, 4.37, 22.862], [1.59, 5.666, 23.244], [8.881, 7.257, 15.542], [9.834, 3.925, 16.14], [5.988, 1.22, 15.539], [6.685, 1.998, 17.946], [7.871, 1.568, 13.54], [-0.124, 1.623, 14.528], [5.089, 6.868, 19.657], [7.023, 7.482, 17.732], [1.93, 1.118, 15.923], [0.241, 3.688, 18.558], [8.483, 9.668, 18.835], [4.077, 5.907, 15.727], [7.562, 6.212, 14.422], [8.96, 9.752, 12.579], [5.606, 8.559, 13.734], [4.868, 8.222, 17.064], [3.833, 1.68, 14.11], [2.826, 10.496, 14.401], [7.452, 7.588, 12.959], [8.816, 10.096, 15.244], [4.89, 2.862, 18.215], [5.524, 4.772, 15.436], [0.311, 0.28, 15.693]]}, "notes_on_the_results": {"known_limit": "Where our DFT code holds a lanthanide's 4f shell in the core, it uses pslibrary's PAW files with an added f projector. That projector was set by agreement with VASP, so a repeat in VASP isn't wholly independent. "}, "run_times": ["melt and quench of 2 cells with the learned potential PET-MAD, 64 runs (167 atoms): 2,032 to 8,424 s each on 4 vCPUs (AMD EPYC, Intel Xeon).", "r²SCAN relaxation in our DFT code, 128 runs (167 atoms): 123 to 1,285 s each on 16 vCPUs (AMD EPYC, Intel Xeon).", "HSE06 single point in our DFT code, 4 runs (167 atoms): 502 to 1,219 s each on 16 vCPUs (AMD EPYC, Intel Xeon)."]}